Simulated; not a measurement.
{"formula": "CsEuP4O12", "space_group": "P2_1/c", "property": "effective masses", "method": {"name": "r²SCAN without spin–orbit coupling or phonons, as the bare bands' conductivity masses, averaged over each edge's carriers at 300 K", "program": "The DFT code and BoltzTraP2 26.3.1"}, "notes": ["A carrier's mass is the harmonic mean over directions.", "The distance to the next band is the least at one k-point, among the states within 0.1 eV of the edge.", "A density-of-states mass is that of one band with both spins which would hold as many carriers.", "Spin–orbit coupling on its heavy atoms can change the masses markedly.", "The moments are held in their order, which a real crystal may have lost at 300 K. Another order, even of nearly the same energy, can halve or double a heavy mass.", "Values are capped at 50 mₑ. A heavier mass is only rough, and the interpolation's noise can make it far too light.", "The remaining notes are on the crystal's structure and ground state.", "r²SCAN puts Eu's filled 4f levels too high, which narrows the gap of a compound of divalent Eu or closes it, and its volume can be 5% too small. It also binds trivalent Eu too weakly, by about 0.6 eV for each Eu atom beyond its usual error, in our test against measurement.", "Beside the open 4f shell of trivalent Ce, Eu or Yb, the gap in r²SCAN usually opens at the 4f levels, and was 4 to 8 times too narrow in our tests on five oxides.", "r²SCAN can choose the wrong magnetic order, or give one to a crystal that really has none."], "caution": "Some of these results are doubtful; see the notes after them.", "values": {"electron_mass_mₑ": "over 50", "electron_masses_by_direction_mₑ": {"along b": "over 50", "at 7° from the normal to the bc plane": "over 50", "at 7° from c": "over 50"}, "electron_density_of_states_mass_mₑ": 17, "effective_density_of_conduction_states_at_300_K_per_cm3": 1.8e+21, "conduction_bottom_at": "Γ", "distance_to_the_next_conduction_band_of_its_spin_eV": 0.0, "distance_to_the_conduction_bottom_of_the_other_spin_eV": 3.79, "hole_mass_mₑ": 27, "hole_masses_by_direction_mₑ": {"along b": 18, "at 8° from [10−1]": 27, "at 6° from [101]": 49}, "hole_density_of_states_mass_mₑ": 7.7, "effective_density_of_valence_states_at_300_K_per_cm3": 5.3e+20, "valence_top_at": "Γ", "distance_to_the_next_valence_band_of_its_spin_eV": 0.0, "distance_to_the_valence_top_of_the_other_spin_eV": 0.2}, "structure": {"cell": {"a": 10.412, "b": 8.983, "c": 12.955, "beta": 123.75}, "sites": [["Cs", "4e", 0.2241, 0.0621, 0.0408], ["Eu", "4e", 0.3172, 0.7255, 0.8182], ["P", "4e", 0.0312, 0.0283, 0.2851], ["P", "4e", 0.1999, 0.6058, 0.0259], ["P", "4e", 0.3258, 0.1744, 0.3667], ["P", "4e", 0.3857, 0.0931, 0.7413], ["O", "4e", 0.0436, 0.5432, 0.9046], ["O", "4e", 0.0767, 0.5819, 0.7247], ["O", "4e", 0.1242, 0.5968, 0.2939], ["O", "4e", 0.1594, 0.1583, 0.3467], ["O", "4e", 0.1627, 0.7085, 0.096], ["O", "4e", 0.2666, 0.0496, 0.5991], ["O", "4e", 0.2787, 0.2075, 0.757], ["O", "4e", 0.3001, 0.6624, 0.9861], ["O", "4e", 0.3707, 0.0332, 0.3346], ["O", "4e", 0.4209, 0.5388, 0.3225], ["O", "4e", 0.4287, 0.2457, 0.4897], ["O", "4e", 0.4832, 0.6773, 0.7459]], "relaxed_in": "r²SCAN", "starting_structure": "a measured one from the Crystallography Open Database"}, "ground_state": {"method": "r²SCAN", "program": "dft", "energy_above_hull_meV_per_atom": 0, "magnetic_order": "ferromagnetic", "kind_of_order_is_decided_in_this_method": false}, "notes_on_the_results": {"notes": ["Electrons, whose edge lies at Γ: 130 mₑ along b, 270 at 7° from the normal to the bc plane and 1200 at 7° from c, with a harmonic mean of 250. Their density-of-states mass, that of one band with both spins which would hold as many carriers as all their valleys do, is 17.0 mₑ. At the edge's own wavevector, the next band of its spin lies 0.01 eV higher. Among the states within 0.1 eV of the edge, that vertical distance falls to zero. The other spin's edge lies about 3.79 eV higher.", "The gap of these bands, 0.72 eV, is well under HSE06's, 3.66, so their edges may be other states than the real ones, or have other shapes.", "The remaining notes are on the crystal's structure and ground state.", "Its Eu has a moment of about 6 μB, which marks it as trivalent, or nearly so. The real trivalent ion has no moment in its ground state, since its orbital moment, which is left out here, cancels its spin. r²SCAN also puts its one empty majority-spin 4f level at or just above the Fermi level, which closes any real gap or makes it far too narrow.", "The magnetic order is undecided, since the lowest states are too close to rank with confidence."], "on_the_method": {"known_error": "We have no test on magnets or on bands as narrow as its electrons' and holes', whose masses depend strongly on the functional, and whose real carriers often hop as small polarons."}}, "run_times": {"this_property": ["r²SCAN single point with band energies, 7 runs (72 atoms, 48 k-points, spin-polarised): from 2.1 min (bands at 1 k-point) to 12 min (bands at 160 k-points) on 16 vCPUs (Intel Xeon), summing to 48 min.", "BoltzTraP2, band interpolation and Boltzmann transport (72 atoms, 33 bands, 91 irreducible k-points): 7 s on 4 vCPUs (AMD EPYC).", "Together these used 13 vCPU-hours."]}}